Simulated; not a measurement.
{"formula": "Mo4Mn3", "space_group": "P6/mmm", "property": "electric field gradients and quadrupole couplings", "method": {"name": "r²SCAN", "program": "dft", "known_error": "In our tests on 74 crystals, none a known magnet or with a U, 83 quadrupole couplings lay typically 10% from the measured ones, but small ones can be far off, and in four salts with nearly degenerate d orbitals Fe's Mössbauer splittings were mostly 1.6 to 3 times too large."}, "notes": ["The gradients are for atoms at rest. Vzz is the tensor's principal value of largest size. A coupling is the size of eQVzz/h, for the isotope's tabulated quadrupole moment Q (Stone, IAEA, INDC(NDS)-0833, 2021). A site's number counts its element's sites in the structure's order.", "The remaining notes are on the crystal's structure and ground state.", "A non-collinear magnetic order, of which none was calculated, may be lower.", "r²SCAN can give a metal moments that are too large, or that the real one lacks, and can choose the wrong order."], "caution": "Some of these results are doubtful; see the notes after them.", "values": {"sites": {"Mo1": {"Vzz_1e21_V_per_m2": -2.7, "asymmetry": 0.26, "isotope": "95Mo", "quadrupole_coupling_size_MHz": 1.43, "highest_NQR_line_MHz": 0.425}, "Mo2": {"Vzz_1e21_V_per_m2": 11.5, "asymmetry": 0.06, "isotope": "95Mo", "quadrupole_coupling_size_MHz": 6.14, "highest_NQR_line_MHz": 1.84}, "Mn": {"Vzz_1e21_V_per_m2": -1.89, "asymmetry": 0.37, "Vzz_axis": "at right angles to c", "isotope": "55Mn", "quadrupole_coupling_size_MHz": 15.1, "highest_NQR_line_MHz": 4.4}}}, "structure": {"cell": {"a": 4.88, "c": 4.861}, "sites": [["Mo", "2c", "1/3", "2/3", 0], ["Mo", "2e", 0, 0, 0.245], ["Mn", "3g", 0.5, 0, 0.5]], "relaxed_in": "r²SCAN", "starting_structure": "a calculated one from the Alexandria database"}, "ground_state": {"method": "r²SCAN", "program": "dft", "energy_above_hull_meV_per_atom": 108, "magnetic_order": "antiferromagnetic"}, "notes_on_the_results": {"notes": ["By Löwdin's projections, Mn's d orbitals hold 5.70 electrons, and dxy + dx²−y² − (dxz + dyz)/2 − dz² is −0.06, with z along the axis of Vzz. These counts move charge from anions to cations, so they compare only between sites with like neighbours, and to about 0.03 electron. A positive imbalance makes Vzz more positive, but uneven p orbitals, which aren't counted, often outweigh it.", "At Mo1 and Mo2, a coarser mesh of k-points may change the gradient by up to a quarter, or by 0.04 × 10²¹ V/m² where it is small.", "The gradients are those of the magnetic state, whose order, uneven filling of the orbitals or slight distortion can give a site a gradient or an asymmetry that the structure's symmetry forbids. Where it makes a site's atoms differ, the largest is given. Vzz runs from −1.89 to −1.31 at Mn. An NQR line leaves out the hyperfine field of that order, which would split it.", "The remaining notes are on the crystal's structure and ground state.", "In its magnetic order, a distortion strains the crystal by up to 0.4% and shifts atoms by up to 0.08 Å, which is averaged out in the structure that is given."]}, "run_times": {"this_property": ["r²SCAN single point with electric field gradients, 2 runs (14 atoms, spin-polarised): 70 s (500 k-points) and 2.3 min (1,215 k-points) on 16 vCPUs (AMD EPYC).", "r²SCAN single point (14 atoms, 500 k-points, spin-polarised): 1.7 min on 16 vCPUs (AMD EPYC).", "Together these used 82 vCPU-minutes."]}}